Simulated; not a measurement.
{"property": "how strain changes a point defect's energies", "host": "rock-salt TiC", "formula": "TiC", "defect": "N on a site of C", "symbol": "N_C", "method": "Plane-wave PAW DFT, in a supercell of 128 sites with 6×6×6 k-points, Methfessel–Paxton smearing of 0.2 eV and the defect's own symmetry, at 0 K and without vibrations, dispersion or spin–orbit coupling. It started on that site and was rattled and relaxed, and no other site was searched. PBEsol relaxed the atoms to 0.005 eV/Å without strain, and to 0.01 at each strain of the series. r²SCAN and RPBE each moved the atoms again, without strain. Each method has its own lattice and elastic constants, and its cutoff's middle is 510 eV in PBEsol, 570 eV in r²SCAN and 510 eV in RPBE. Each relaxed cell was searched for lower electronic states of that symmetry. A strained one starts from the unstrained structure and magnetic order, so another form may come lower under strain. Dipoles come from the stress less the perfect supercell's, averaged over the defect's own symmetry.", "known_error": "On about 4×4×4 k-points the main method (PBEsol, or RPBE in Fe, Co and Ni) missed 63 measured volumes of solutes and vacancies in elemental metals by just over 25% of their mean size on average, with every clear sign right, which narrowly fails a mark that was set beforehand. It was worst in iron and for both vacancies that were checked, whose contractions came out about twice the measured ones. No compound was checked. The series' departures from straight lines depend on the k-mesh, and are unsure.", "definitions": "Strain and stress are positive in tension. The conventional cell's a lies along x and its b in the plane of x and y, and tensors are listed as xx, yy, zz, yz, xz and xy. The elastic dipole is minus the formation energy's slope in the strain, with the atoms' chemical potentials fixed. The relaxation volume is that energy's slope in the pressure, where 1 Å³ is 6.24 meV/GPa. It's the crystal's change of volume at a fixed number of sites. An atom's listed neighbours are only its nearest, and may leave out bonds that are over about a tenth longer. Under biaxial strain the crystal is a film on the named plane with a free face, and under uniaxial stress a bar along the named direction with free sides, both by linear elasticity.", "notes": [], "host_crystal": {"space_group": "Fm-3m", "a_b_c_Å": {"PBEsol": [4.293, 4.293, 4.293], "r²SCAN": [4.328, 4.328, 4.328], "RPBE": [4.359, 4.359, 4.359]}, "volume_per_atom_Å3": {"PBEsol": 9.89, "r²SCAN": 10.13, "RPBE": 10.35}, "bulk_modulus_GPa": {"PBEsol": 268, "r²SCAN": 263, "RPBE": 239}, "elastic_constants_in_PBEsol_GPa": {"C11": 556, "C12": 124, "C44": 173}}, "structure_in_PBEsol": {"point_group_within_0.04_Å": "m-3m", "in_words": "One N has 6 Ti at 2.14 Å, and lies on a site of C, which in the perfect crystal has 6 neighbours at a mean 2.15 Å.", "nearest_atoms_Å": ["N 0.00 0.00 0.00", "Ti -2.14 0.00 0.00", "Ti 0.00 0.00 -2.14", "Ti 0.00 2.14 0.00", "Ti 0.00 -2.14 0.00", "Ti 0.00 0.00 2.14", "Ti 2.14 0.00 0.00"]}, "Bader_charges_and_volumes_in_PBEsol": "N -1.62 e and 11.1 Å³; the perfect host's C -1.66 e and 11.8 Å³; the perfect host's Ti +1.66 e and 8.0 Å³", "elastic_dipole_eV": {"PBEsol": [-2.1, -2.1, -2.1, 0.0, 0.0, 0.0], "r²SCAN": [-2.4, -2.4, -2.4, 0.0, 0.0, 0.0], "RPBE": [-1.9, -1.9, -1.9, 0.0, 0.0, 0.0]}, "relaxation_volume_Å3": {"PBEsol": -1.3, "r²SCAN": -1.4, "RPBE": -1.3}, "slopes_of_the_formation_energy": {"meV_per_%_of_biaxial_strain": {"(0 0 1)": {"PBEsol": 33, "r²SCAN": 36, "RPBE": 29}}, "meV_per_%_of_strain_under_uniaxial_stress": {"[1 0 0]": {"PBEsol": 13, "r²SCAN": 14, "RPBE": 12}}}, "agreement_of_the_methods": "Each of the defect's volumes and slopes has 3 methods. Of the 3 that aren't close to zero, they agree on every sign, and their range is a median 19% of the largest size.", "series_in_PBEsol": {"hydrostatic_pressure": {"volume_change_%": [-1.5, 0.0, 1.5], "pressure_GPa": [4.15, 0.0, -3.89], "defect": {"change_in_formation_energy_meV": [-32, 0, 32], "mean_distance_from_N_to_its_6_nearest_Ti_Å": [2.131, 2.142, 2.153]}}, "biaxial_strain_on_(0 0 1)": {"strain_%": [-2.0, -1.0, 0.0, 1.0, 2.0], "stress_GPa": [-14.01, -6.61, 0.0, 5.89, 11.15], "volume_change_per_unit_strain": 1.55, "defect": {"change_in_formation_energy_meV": [-70, -34, 0, 32, 61], "mean_distance_from_N_to_its_6_nearest_Ti_Å": [2.119, 2.13, 2.142, 2.153, 2.165]}}, "uniaxial_stress_along_[1 0 0]": {"strain_%": [-1.0, 0.0, 1.0], "stress_GPa": [-5.38, 0.0, 4.83], "volume_change_per_unit_strain": 0.64, "defect": {"change_in_formation_energy_meV": [-14, 0, 13], "mean_distance_from_N_to_its_6_nearest_Ti_Å": [2.137, 2.142, 2.146]}}}, "run_times": ["PBEsol relaxation, in the DFT code (128 atoms): 26 s on 32 vCPUs (AMD EPYC).", "PBEsol relaxation and search for lower states of the perfect supercell, in the DFT code (128 atoms): 121 s on 32 vCPUs (AMD EPYC).", "PBEsol relaxation and search for lower states, in the DFT code (128 atoms): 199 s on 32 vCPUs (AMD EPYC).", "PBEsol relaxations and searches for lower states under strain of the perfect supercell, in the DFT code, 3 runs (128 atoms): 368 to 2,316 s each on 32 vCPUs (Intel Xeon).", "PBEsol relaxations and searches for lower states under strain, in the DFT code, 3 runs (128 atoms): 373 to 1,210 s each on 32 vCPUs (AMD EPYC, Intel Xeon).", "r²SCAN relaxation and search for lower states of the perfect supercell, in the DFT code (128 atoms): 175 s on 32 vCPUs (Intel Xeon).", "r²SCAN relaxation and search for lower states, in the DFT code (128 atoms): 660 s on 32 vCPUs (Intel Xeon).", "RPBE relaxation and search for lower states of the perfect supercell, in the DFT code (128 atoms): 98 s on 32 vCPUs (Intel Xeon).", "RPBE relaxation and search for lower states, in the DFT code (128 atoms): 214 s on 32 vCPUs (Intel Xeon)."]}